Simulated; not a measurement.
{"formula": "Rb2Pb2Si2O7", "space_group": "P-3m1", "property": "band gap", "method": {"name": "HSE06, without phonons or spin–orbit coupling, but for the values that name the coupling", "program": "dft", "known_error": "In our tests on crystals other than halides to which it gave 4 to 6 eV, HSE06 missed 14 measured band gaps by 0.4 eV on average, nearly always too narrow, and 28 edges of absorption by as much, either way."}, "notes": ["HSE06's band edges were sought on its k-mesh, at points where the ground state's bands lie at or near their edges, and where its own levels pointed to a narrower gap. So a place that symmetry doesn't fix is usually taken from those bands, and is only rough.", "The change that spin–orbit coupling makes to the gap is from HSE06 made self-consistent with it.", "Coordinates of k are in the reciprocal axes of the conventional cell."], "structure": {"cell": {"a": 5.717, "c": 7.907}, "sites": [["Rb", "2d", "1/3", "2/3", 0.4127], ["Pb", "2d", "1/3", "2/3", 0.8923], ["Si", "2c", 0, 0, 0.2097], ["O", "1a", 0, 0, 0], ["O", "6i", 0.1559, 0.8441, 0.7256]], "relaxed_in": "r²SCAN", "starting_structure": "a calculated one, made by putting other elements into a structure from the Materials Project or the Crystallography Open Database and relaxing it with the learned potential PET-OMat"}, "values": {"band_gap_eV": 4.37, "gap_type": "indirect", "valence_top_at": "near k = (0.17, 0.17, 0)", "conduction_bottom_at": "K", "least_direct_gap_eV": 4.48, "least_direct_gap_at": "K", "band_gap_with_spin_orbit_eV": 4.28, "least_direct_gap_with_spin_orbit_eV": 4.39}, "ground_state": {"method": "r²SCAN", "program": "dft", "energy_above_hull_meV_per_atom": 0, "band_gap_eV": 3.74, "band_gap_with_spin_orbit_eV": 3.68, "magnetic_order": "none"}, "run_times": {"this_property": ["HSE06 single point with band energies, 2 runs (13 atoms): 11 s (18 k-points, bands at 2 k-points) and 14 s (36 k-points, bands at 6 k-points) on 16 vCPUs (AMD EPYC).", "HSE06+SOC single point with band energies (13 atoms, 18 k-points, bands at 2 k-points): 65 s on 16 vCPUs (AMD EPYC).", "Together these used 24 vCPU-minutes."]}}